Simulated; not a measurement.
{"formula": "Hg2CdTe3", "space_group": "Cc", "property": "effective masses", "method": {"name": "r²SCAN+rVV10 without spin–orbit coupling or phonons, as the bare bands' conductivity masses, averaged over each edge's carriers at 300 K", "program": "The DFT code and BoltzTraP2 26.3.1", "known_error": "Our tests don't cover masses that fail their checks, or that are from a gap under 0.1 eV."}, "notes": ["Carrier masses, by BoltzTraP2 on the DFT code's bands in r²SCAN+rVV10 without spin–orbit coupling, whose gap is 0.06 eV. They are averaged over the carriers in all of a band edge's valleys at 300 K, with one relaxation time. The figures in these notes are only a guide, and aren't given as values."], "caution": "Some of these results are doubtful; see the notes after them.", "structure": {"cell": {"a": 7.987, "b": 13.836, "c": 7.992, "beta": 109.48}, "sites": [["Hg", "4a", 0, 0.0832, 0], ["Hg", "4a", 0.0005, 0.25, 0.5005], ["Cd", "4a", -0.0003, 0.4166, 0.9997], ["Te", "4a", 0.3745, 0.4165, 0.1249], ["Te", "4a", 0.3755, 0.0829, 0.1256], ["Te", "4a", 0.3757, 0.2498, 0.6253]], "relaxed_in": "r²SCAN+rVV10", "starting_structure": "a calculated one from the Alexandria database"}, "values": {"electron_mass_mₑ": null, "hole_mass_mₑ": null}, "ground_state": {"method": "r²SCAN+rVV10", "program": "dft", "energy_above_hull_meV_per_atom": 4, "magnetic_order": "none"}, "notes_on_the_results": {"notes": ["Electrons, whose edge lies at Γ: 0.017 mₑ in all directions. Their density-of-states mass, with all bands and valleys, is 0.013 mₑ. At the edge's own wavevector, the next band lies 1.22 eV higher. Among the states within 0.1 eV of the edge, that vertical distance falls to about 1.12 eV.", "Holes, whose edge lies at Γ: 0.49 mₑ at 18° from the normal to the bc plane, 0.51 at 18° from c and 0.53 along b, with a harmonic mean of 0.51. Their density-of-states mass, with all bands and valleys, is 1.35 mₑ. Three bands meet at the edge.", "With a gap under 0.1 eV the masses are unsure, since a slight error in the levels could close it, or change a light mass greatly.", "The remaining notes are on the crystal's structure and ground state.", "In r²SCAN+rVV10, a gap as narrow as this crystal's is often half the real one, or less."]}, "run_times": {"this_property": ["r²SCAN+rVV10 single point with band energies, 6 runs (12 atoms, 5×5×5 k-mesh): from 23 s (bands at 46 k-points) to 60 s (bands at 262 k-points) on 16 vCPUs (AMD EPYC), summing to 4.6 min.", "BoltzTraP2, band interpolation and Boltzmann transport (12 atoms, 5 bands, 771 irreducible k-points): 22 s on 4 vCPUs (Intel Xeon).", "Together these used 75 vCPU-minutes."]}}